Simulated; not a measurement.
{"formula": "CsH", "space_group": "Fm-3m", "property": "relaxed structure and ground state", "method": {"name": "MS2", "program": "VASP 6.6.1", "in_general": "The crystal is relaxed with density functional theory in VASP, a plane-wave PAW code, using MS2, a meta-GGA functional, with spin. DFT starts from a learned potential's guess (PET-MAD or PET-OMat) where that lies near the starting structure, and from the starting structure too where the guess goes far. A few collinear magnetic orders are tried wherever a moment survives, and the relaxation keeps the starting symmetry unless such an order lowers it. All this is at 0 K, for perfectly ordered crystals, without zero-point energy, spin–orbit coupling, a Hubbard U or long-range dispersion forces. VASP gives the energies, forces and stresses, and our own optimiser moves the atoms and the cell, with the stress corrected for the finite cutoff. In our tests, runs on one structure settled in states up to 0.17 eV per atom apart, and volumes were up to 8% too small."}, "structure": {"cell": {"a": 6.389}, "sites": [["Cs", "4a", 0, 0, 0], ["H", "4b", 0.5, 0.5, 0.5]], "relaxed_in": "MS2", "starting_structure": "a measured one from the Crystallography Open Database", "before_relaxation": {"space_group": "Fm-3m", "cell": {"a": 6.376}, "sites": [["Cs", "4a", 0, 0, 0], ["H", "4b", 0.5, 0.5, 0.5]]}}, "values": {"volume_Å3_per_atom": 32.6, "density_g_per_cm3": 3.41, "formation_energy_eV_per_atom": -0.262, "band_gap_eV": 2.82, "least_direct_gap_eV": 2.82, "magnetic_order": "none"}, "measured": ["Measured at an unlisted temperature: a = 6.376 Å (Wyckoff, Crystal Structures, volume 1, 1963; COD 9008622). The relaxed volume is 0.6% larger."], "notes_on_the_results": {"notes": ["Relaxed CsH: space group Fm-3m, 2 atoms in the primitive cell, 32.60 Å³ per atom, 3.41 g/cm³", "Neighbours: Cs has 6 H at 3.19 Å [CsH₆ octahedron]. H has 6 Cs at 3.19 Å.", "Formation energy: −0.262 eV per atom, from bcc Cs (space group Im-3m) and H₂ molecules.", "Magnetism: no moments survive from a start with parallel spins.", "Band gap (MS2): 2.82 eV, direct, at L."]}, "run_times": {"this_calculation": ["VASP, MS2 single point, 2 runs (2 atoms): 23 s (7×7×7 k-mesh) and 31 s (4×4×4 k-mesh, spin-polarised, light settings) on 4 vCPUs (AMD EPYC).", "The learned potential PET-OMat, finite-difference Hessian to precondition DFT's relaxation (2 atoms): 9 s on 4 vCPUs (AMD EPYC).", "VASP, MS2 relaxation (2 atoms, 4×4×4 k-mesh, 3 steps): 60 s on 4 vCPUs (AMD EPYC).", "VASP, MS2 single point with band energies (2 atoms, 5×5×5 k-mesh, bands at 73 k-points): 68 s on 4 vCPUs (AMD EPYC).", "Together these used 13 vCPU-minutes."]}}